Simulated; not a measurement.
{"formula": "SrCu9Sn4", "space_group": "I4/mcm", "property": "relaxed structure and formation energy", "method": {"name": "r²SCAN", "program": "dft", "known_error": "On alloys and other crystals with few anions or none in our tests, it missed measured formation enthalpies by 0.05 eV per atom and volumes by 1.5% on average. Its competing phases and elements may have used any of our builds. Put on one zero, their energies agreed within 0.13 meV per atom in nine of ten, but about one magnetic run in fifty ended in another state."}, "notes": ["A learned potential took the relaxation's first steps, and DFT finished it. No distortion of lower symmetry was looked for, except any that an order of spins or orbitals brings, so the crystal may be unstable against one.", "The values with spin–orbit coupling rest on a further run, with no atom moved. All the others leave it out.", "The hull is built from a list of measured and predicted phases of these elements, in the same method. Most of those were relaxed by a learned potential and then loosely by DFT, which in a few left the potential's cell as it was.", "In our tests the cohesive energies of 22 transition metals missed by 0.4 eV per atom on average, and a compound carries its elements' errors in proportion.", "The states at the Fermi level are averaged over about 0.1 eV.", "A label such as Cu1 counts that element's sites, in the structure's order.", "The formation energy is relative to fcc Sr (ferromagnetic in r²SCAN, unlike the real metal; the moments lower that metal by about 8 meV per Sr atom), fcc Cu and grey Sn.", "Our list of phases has no other structure of this formula, so none was compared.", "r²SCAN puts grey tin, the reference for Sn, about 0.1 eV per atom too far below white tin, the metal (against the real difference in Mehl et al., arXiv:2010.07168). So a metal's formation energy can be about 0.1 eV too high for each Sn atom, as our fit to measured intermetallics also finds, with a wide scatter. That changes its energy above the hull only where elemental Sn is a competing phase."], "values": {"formation_energy_eV_per_atom": -0.147, "energy_above_hull_meV_per_atom": 0, "cohesive_energy_eV_per_atom": 3.71, "band_gap_eV": 0.0, "states_at_fermi_level_per_eV_per_atom": 0.18, "unenhanced_sommerfeld_coefficient_mJ_per_K2_per_mol_of_atoms": 0.44, "density_g_per_cm3": 8.18, "volume_Å3_per_atom": 16.45, "magnetic_order": "none", "formation_energy_with_spin_orbit_eV_per_atom": -0.146, "band_gap_with_spin_orbit_eV": 0.0, "states_at_fermi_level_with_spin_orbit_per_eV_per_atom": 0.19, "dimensions_of_bonding": 3, "is_polar": false, "nearest_neighbours_Å": {"Cu–Cu": 2.53, "Cu–Sn": 2.6, "Sr–Sn": 3.51}, "neighbours": {"Sr": "8 Sn at 3.51 Å and 16 Cu (8 at 3.59 and 8 at 3.63 Å)", "Cu1": "8 Cu (4 at 2.53 and 4 at 2.60 Å) and 4 Sn at 2.74 Å [icosahedron]", "Cu2": "6 Cu at 2.57 to 2.95 Å, 4 Sn (2 at 2.73 and 2 at 2.76 Å) and 2 Sr at 3.59 Å", "Cu3": "6 Cu at 2.53 to 2.74 Å, 4 Sn (1 at 2.60, 1 at 2.66 and 2 at 2.68 Å) and 2 Sr at 3.63 Å", "Sn": "9 Cu at 2.60 to 2.76 Å, 2 Sn at 3.11 and 3.47 Å and 2 Sr at 3.51 Å"}, "lowest_mixture_of_other_formulas": [{"formula": "Cu", "share_of_atoms": 0.5}, {"formula": "SrCu2Sn2", "space_group": "C2/m", "share_of_atoms": 0.357, "formation_energy_eV_per_atom": -0.374, "structure_is_from": "the Materials Project"}, {"formula": "Sn", "share_of_atoms": 0.143}], "energy_above_that_mixture_meV_per_atom": -13}, "structure": {"cell": {"a": 8.621, "c": 12.398}, "sites": [["Sr", "4a", 0, 0, 0.25], ["Cu", "4d", 0, 0.5, 0], ["Cu", "16k", 0.055, 0.2032, 0], ["Cu", "16l", 0.1077, 0.6077, 0.326], ["Sn", "16l", 0.1852, 0.6852, 0.1253]], "relaxed_in": "r²SCAN", "before_relaxation": {"source": "a calculated one from the Materials Project", "space_group": "I4/mcm", "cell": {"a": 8.696, "c": 12.585}, "sites": [["Sr", "4a", 0, 0, 0.25], ["Cu", "4d", 0, 0.5, 0], ["Cu", "16k", 0.0561, 0.2027, 0], ["Cu", "16l", 0.1089, 0.6089, 0.3255], ["Sn", "16l", 0.1844, 0.6844, 0.1251]]}}, "notes_on_the_results": {"notes": ["The relaxed crystal is itself among the listed phases, one from the Materials Project, and the Materials Project or the COD lists a sample in its space group.", "No lower state came from starting with parallel spins."]}, "run_times": {"relaxation_and_ground_state": ["r²SCAN single point, 2 runs (28 atoms): 20 s (75 k-points, light settings) and 27 s (3×3×3 k-mesh, spin-polarised) on 4 vCPUs (AMD EPYC).", "r²SCAN single point, 3 runs (28 atoms): from 15 s (75 k-points, spin-polarised, light settings) to 21 s (200 k-points) on 16 vCPUs (AMD EPYC), summing to 52 s.", "r²SCAN relaxation (28 atoms, 5×5×5 k-mesh, 6 steps): 23 s on 16 vCPUs (AMD EPYC).", "r²SCAN single point with band energies (28 atoms, 5×5×5 k-mesh, bands at 59 k-points): 32 s on 16 vCPUs (AMD EPYC).", "r²SCAN single point with density of states (28 atoms, 75 k-points, 600-point k-mesh for the density of states): 30 s on 16 vCPUs (AMD EPYC).", "r²SCAN+SOC single point with density of states (28 atoms, 75 k-points, 600-point k-mesh for the density of states): 1.9 min on 16 vCPUs (AMD EPYC).", "Together these used 69 vCPU-minutes."]}}